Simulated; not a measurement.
{"formula": "Li3SbSe4", "space_group": "I-42m", "property": "Mössbauer parameters", "of": {"nucleus": "121Sb"}, "method": {"name": "r²SCAN+rVV10", "program": "dft", "known_error": "In our tests its isomer shifts missed 16 measured ones by 0.5 mm/s on average, and its quadrupole couplings missed 83 measured ones of various elements, three of them Sb's, by 10% in the median."}, "notes": ["The parameters are for atoms at rest. Velocities are for the γ ray of 37.13 keV. The coupling is eQVzz, for the ground level's tabulated quadrupole moment Q of −543 mb (Stone, IAEA, INDC(NDS)-0833, 2021).", "The isomer shift is against InSb, from the density at the nucleus by a straight line that is fitted to the measured shifts of 16 sites. In our tests that line put InSb itself at +0.47 mm/s, and not at zero. How well it ranks similar crystals hasn't been tested.", "Spin–orbit coupling is left out, which can move the gradients at and beside Sb. In our tests it moved some heavy elements' by next to nothing, and Bi's in Bi₂Se₃ by over half.", "The remaining notes are on the crystal's structure and ground state.", "The gap in r²SCAN+rVV10 is typically 20 to 30% too narrow, by our tests.", "With spin–orbit coupling a gap in r²SCAN+rVV10 is usually too narrow, so it needn't be nearer the real one than the gap without."], "values": {"sites": {"Sb": {"isomer_shift_mm_per_s": 1.48, "quadrupole_coupling_mm_per_s": -0.19, "Vzz_1e21_V_per_m2": 0.44, "asymmetry": 0, "Vzz_axis": "along c"}}}, "structure": {"cell": {"a": 5.933, "c": 11.286}, "sites": [["Li", "2a", 0, 0, 0], ["Li", "4d", 0, 0.5, 0.25], ["Sb", "2b", 0, 0, 0.5], ["Se", "8i", 0.2417, 0.2417, 0.3713]], "relaxed_in": "r²SCAN+rVV10", "starting_structure": "a calculated one, made by putting other elements into a structure from the Materials Project or the Crystallography Open Database and relaxing it with the learned potential PET-OMat"}, "ground_state": {"method": "r²SCAN+rVV10", "program": "dft", "energy_above_hull_meV_per_atom": 14, "magnetic_order": "none"}, "notes_on_the_results": {"notes": ["By Löwdin's projections, Sb's valence shell holds 1.42 s and 2.56 p electrons, of which the p orbital along the axis of Vzz holds 0.85 electrons, and the two across it 0.86 each on average. These counts move charge from anions to cations, so they compare only between sites with like neighbours, and to about 0.03 electron. In our tests an imbalance of under 0.2 electron followed the gradient poorly. In a few test crystals an s electron was worth about −19 mm/s of shift, and a p electron +1."]}, "run_times": {"this_property": ["r²SCAN+rVV10 single point with electric field gradients (8 atoms, 200 k-points): 25 s on 4 vCPUs (Intel Xeon).", "r²SCAN+rVV10 single point (8 atoms, 200 k-points): 33 s on 4 vCPUs (Intel Xeon).", "Together these used 3.9 vCPU-minutes."]}}